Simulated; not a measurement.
{"formula": "MgAl2Si2", "space_group": "P-3m1", "property": "vacancy", "of": {"defect": "Mg vacancy", "charge": 0}, "method": {"name": "r²SCAN supercell, relaxed in a fixed cell", "program": "dft", "known_error": "In 25 pure metals the vacancy's energy was 0.3 eV from the measured one on average and up to 1.1 eV off; no alloy or metallic compound was checked, and of magnetic compounds only two oxides, whose O vacancies were 0.3 and 0.9 eV too high."}, "notes": ["It is in a supercell of 50 atoms that repeats every 9.7 Å.", "Its cell was run without spin, so no moment was looked for. The defect shifts the Fermi level of so small a cell, so the energy can lie 0.5 eV above a lone defect's.", "In the compound the chemical potential of Mg is at most its element's, and wherever it is lower, the vacancy costs less by as much."], "values": {"formation_energy_with_its_atom_put_in_its_element_eV": 1.3, "the_same_with_no_atom_moved_eV": 1.41, "element_as": "hcp Mg (space group P6_3/mmc)", "change_of_net_moment_muB": null}, "structure": {"cell": {"a": 4.065, "c": 6.668}, "sites": [["Mg", "1a", 0, 0, 0], ["Al", "2d", "1/3", "2/3", 0.3661], ["Si", "2d", "1/3", "2/3", 0.7543]], "relaxed_in": "r²SCAN", "starting_structure": "a calculated one from the Materials Project"}, "ground_state": {"method": "r²SCAN", "program": "dft", "energy_above_hull_meV_per_atom": 38, "magnetic_order": "none"}, "notes_on_the_results": {"notes": ["Relaxing moves the nearest atoms: 6 Si by under 0.01 Å; 6 Al by 0.06 Å inwards.", "A learned potential (PET-OMat) gave DFT its first guess, and found no other low minimum by pushing the atoms around this vacancy."]}, "run_times": {"this_property": ["The learned potential PET-OMat, relaxations of a supercell with a vacancy (49 atoms, 1 defect position): 22 s on 16 vCPUs (Intel Xeon).", "r²SCAN relaxation in a fixed cell, 2 runs (3×3×3 k-mesh, 4 steps): 33 s (50 atoms) and 48 s (49 atoms) on 16 vCPUs (Intel Xeon).", "r²SCAN single point, 3 runs: from 24 s (5 atoms, 1,800 k-points) to 2.9 min (49 atoms, 180 k-points) on 16 vCPUs (Intel Xeon), summing to 3.9 min.", "r²SCAN single point (5 atoms, 270 k-points): 12 s on 4 vCPUs (Intel Xeon).", "Together these used 90 vCPU-minutes.", "Its runs, timed or not, include those on the perfect crystal, but not any shared ones behind its element's energy."]}}